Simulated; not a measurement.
{"formula": "Hf12Al3Sn", "space_group": "P4/mmm", "property": "electric field gradients and quadrupole couplings", "method": {"name": "r²SCAN", "program": "dft", "known_error": "In our tests on 74 crystals, 83 quadrupole couplings of various elements lay typically 10% from the measured ones, and within 25% four times in five, though small ones can be far off."}, "notes": ["The gradients are for atoms at rest. Vzz is the tensor's principal value of largest size. A coupling is the size of eQVzz/h, for the isotope's tabulated quadrupole moment Q (Stone, IAEA, INDC(NDS)-0833, 2021). A site's number counts its element's sites in the structure's order.", "Spin–orbit coupling is left out, which can move the gradients at and beside Hf and Sn. In our tests it moved some heavy elements' by next to nothing, and Bi's in Bi₂Se₃ by over half."], "values": {"sites": {"Hf1": {"Vzz_1e21_V_per_m2": -8.26, "asymmetry": 0.0, "isotope": "177Hf", "quadrupole_coupling_size_MHz": 673, "highest_NQR_line_MHz": 144}, "Hf2": {"Vzz_1e21_V_per_m2": -29.6, "asymmetry": 0.0, "isotope": "177Hf", "quadrupole_coupling_size_MHz": 2411, "highest_NQR_line_MHz": 517}, "Hf3": {"Vzz_1e21_V_per_m2": -6.38, "asymmetry": 0.0, "isotope": "177Hf", "quadrupole_coupling_size_MHz": 520, "highest_NQR_line_MHz": 111}, "Hf4": {"Vzz_1e21_V_per_m2": -5.77, "asymmetry": 0.2, "isotope": "177Hf", "quadrupole_coupling_size_MHz": 470, "highest_NQR_line_MHz": 100}, "Hf5": {"Vzz_1e21_V_per_m2": -14.3, "asymmetry": 0.34, "isotope": "177Hf", "quadrupole_coupling_size_MHz": 1165, "highest_NQR_line_MHz": 247}, "Al1": {"Vzz_1e21_V_per_m2": -0.14, "asymmetry": 0.0, "Vzz_axis": "along c", "isotope": "27Al", "quadrupole_coupling_size_MHz": 0.492, "highest_NQR_line_MHz": 0.147}, "Al2": {"Vzz_1e21_V_per_m2": -0.27, "asymmetry": 0.0, "Vzz_axis": "along c", "isotope": "27Al", "quadrupole_coupling_size_MHz": 0.949, "highest_NQR_line_MHz": 0.285}, "Sn": {"Vzz_1e21_V_per_m2": -0.32, "asymmetry": 0.0}}}, "structure": {"cell": {"a": 4.322, "c": 17.548}, "sites": [["Hf", "1a", 0, 0, 0], ["Hf", "1b", 0, 0, 0.5], ["Hf", "2g", 0, 0, 0.2455], ["Hf", "4i", 0, 0.5, 0.1229], ["Hf", "4i", 0, 0.5, 0.3681], ["Al", "1c", 0.5, 0.5, 0], ["Al", "2h", 0.5, 0.5, 0.2473], ["Sn", "1d", 0.5, 0.5, 0.5]], "relaxed_in": "r²SCAN", "starting_structure": "a calculated one from the Alexandria database"}, "ground_state": {"method": "r²SCAN", "program": "dft", "energy_above_hull_meV_per_atom": 25, "magnetic_order": "none"}, "notes_on_the_results": {"notes": ["By Löwdin's projections, Al1's p orbital along the axis of Vzz holds 0.85 electrons, and the two across it 0.84 each on average; Al2's p orbital along the axis of Vzz holds 0.87 electrons, and the two across it 0.84 each on average. These counts move charge from anions to cations, so they compare only between sites with like neighbours, and to about 0.03 electron. In our tests an imbalance of under 0.2 electron followed the gradient poorly.", "At Hf1, Hf2, Hf3, Hf4, Hf5 and Sn, a coarser mesh of k-points may change the gradient by up to a quarter, or by 0.04 × 10²¹ V/m² where it is small."]}, "run_times": {"this_property": ["r²SCAN single point with electric field gradients (16 atoms, 576 k-points): 29 s on 16 vCPUs (Intel Xeon).", "r²SCAN single point with electric field gradients (16 atoms, 256 k-points): 71 s on 4 vCPUs (Intel Xeon).", "r²SCAN single point (16 atoms, 676 k-points): 1.9 min on 16 vCPUs (Intel Xeon).", "Together these used 42 vCPU-minutes."]}}